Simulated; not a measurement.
{"formula": "ZnGeSe2", "space_group": "R3m", "property": "band gap", "method": {"name": "HSE06, without phonons or spin–orbit coupling, but for the values that name the coupling", "program": "dft", "known_error": "In our tests on 150 semiconductors to which it gave 1 to 4 eV, HSE06 missed the measured gap by 0.3 eV on average, and was up to about 1 eV too narrow in ionic ones."}, "notes": ["HSE06's band edges were sought on its k-mesh, at points where the ground state's bands lie at or near their edges, and where its own levels pointed to a narrower gap. So a place that symmetry doesn't fix is usually taken from those bands, and is only rough.", "In our tests on 16 gaps under 4 eV, HSE06 with the coupling was 0.2 eV narrower than measured on average, and it can be 1 eV narrower in an ionic crystal.", "Coordinates of k are in the reciprocal axes of the conventional cell."], "values": {"band_gap_eV": 1.61, "gap_type": "indirect", "valence_top_at": "near k = (0.06, 0.06, 1.5)", "conduction_bottom_at": "zone-boundary point k = (0, 0, 1.5)", "least_direct_gap_eV": 1.72, "least_direct_gap_at": "zone-boundary point k = (0, 0, 1.5)", "band_gap_with_spin_orbit_eV": 1.55}, "structure": {"cell": {"a": 3.924, "c": 21.27}, "sites": [["Zn", "3a", 0, 0, 0], ["Ge", "3a", 0, 0, 0.1532], ["Se", "3a", 0, 0, 0.3745], ["Se", "3a", 0, 0, 0.8827]], "relaxed_in": "r²SCAN+rVV10", "starting_structure": "a calculated one from the Alexandria database"}, "ground_state": {"method": "r²SCAN+rVV10", "program": "dft", "energy_above_hull_meV_per_atom": 102, "band_gap_eV": 1.27, "magnetic_order": "none"}, "notes_on_the_results": {"notes": ["At their nearest, the two edges' k-points lie 0.19 Å⁻¹ apart.", "The gap with spin–orbit coupling is HSE06's, less the 0.06 eV that the coupling takes from the gap in r²SCAN on this structure."]}, "run_times": {"this_property": ["HSE06 single point with band energies (4 atoms, 196 k-points, bands at 7 k-points): 27 s on 16 vCPUs (AMD EPYC).", "r²SCAN single point, 2 runs (4 atoms): 6 s (108 k-points) and 10 s (400 k-points) on 4 vCPUs (AMD EPYC).", "r²SCAN single point with band energies, 3 runs (4 atoms, 108 k-points): from 5 s (bands at 23 k-points) to 10 s (bands at 81 k-points) on 4 vCPUs (AMD EPYC), summing to 21 s.", "r²SCAN+SOC single point with band energies (4 atoms, 108 k-points, with a search for the band edges over many further k-points): 10 s on 16 vCPUs (AMD EPYC).", "Together these used 12 vCPU-minutes.", "Of these, the runs added for a study of the band edges with spin–orbit coupling (methods run: r²SCAN, r²SCAN+SOC) used 5.1 vCPU-minutes.", "A calculation may also rest on runs that weren't added for it."]}}